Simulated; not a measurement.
{"formula": "LiAgPdCl6", "space_group": "P4_2nm", "property": "spin–orbit splittings at the band edges", "method": {"name": "r²SCAN with spin–orbit coupling", "program": "dft", "known_error": "In our tests on 11 semiconductors with no atom heavier than tellurium, r²SCAN's split-off energies were typically 5% under the measured ones (in Carrier and Wei, arXiv:cond-mat/0403409), while its gaps are usually too narrow, and its spin splittings have had only one test against measurement (Sakano et al., arXiv:1205.3005)."}, "notes": ["The bands, and so the gap, were made self-consistent with spin–orbit coupling, with no atom moved.", "Coordinates of k are in the reciprocal axes of the conventional cell.", "The remaining notes are on the crystal's structure and ground state.", "r²SCAN puts Cu's and Ag's filled d levels too high, so such a compound's gap is typically 1 to 2 eV too narrow, and can close."], "caution": "Some of these results are doubtful; see the notes after them.", "values": {"r²SCAN_gap_without_the_coupling_eV": 0.47, "r²SCAN_gap_with_the_coupling_eV": 0.47, "valence_top_at": "near k = (0.48, 0.46, 0)", "conduction_bottom_at": "A", "valence_spin_splitting_meV": 8, "conduction_spin_splitting_meV": 0, "conduction_spin_splitting_coefficient_α_eV_Å": 0.15}, "structure": {"cell": {"a": 5.992, "c": 11.166}, "sites": [["Li", "2a", 0, 0, 0], ["Ag", "2a", 0, 0, 0.3263], ["Pd", "2a", 0, 0, 0.6691], ["Cl", "4c", 0.1865, 0.1865, 0.8238], ["Cl", "4c", 0.1905, 0.1905, 0.5153], ["Cl", "4c", 0.2199, 0.2199, 0.1685]], "relaxed_in": "r²SCAN", "starting_structure": "a calculated one from the Alexandria database"}, "ground_state": {"method": "r²SCAN", "program": "dft", "energy_above_hull_meV_per_atom": 37, "magnetic_order": "none"}, "notes_on_the_results": {"notes": ["r²SCAN's gap with the coupling, 0.47 eV, is well under HSE06's with spin–orbit coupling, 1.11, which can make the spin splittings many times too large.", "Without the coupling, neither edge is a threefold level that lies clear of the other bands, so no split-off energy is given.", "Spins at the valence edge: the band's two branches lie 7.5 meV apart. The edge lies 0.049 Å⁻¹ from M, where time reversal makes them meet, and 1.6 meV higher than the band there. At M the level is fourfold, or nearly, so no one linear coefficient describes it. In the directions that were tried, a step of 0.004 Å⁻¹ parts the two levels nearest the gap as an α of up to 0.10 eV Å would, which doesn't count.", "Spins at the conduction edge: the band's two branches lie within 1 meV of each other. Near A they part by 2αk, with a linear coefficient α of 0.15 eV Å across [0 0 1] and next to nothing along it. The spins circle round the point at right angles to k, in Rashba's pattern. Their component along any one axis makes up at most 50% of their squared length, with each direction of k weighted by its splitting squared. Rashba's pattern makes up 100% of the spins' squared length, with the same weights."]}, "run_times": {"this_property": ["r²SCAN+SOC single point with band energies (18 atoms, 75 k-points, with a search for the band edges over many further k-points): 35 s on 16 vCPUs (AMD EPYC)."]}}